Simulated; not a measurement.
{"formula": "Rb2TiBr2Cl4", "space_group": "I4/mmm", "property": "refractive index and optical absorption", "method": {"name": "r²SCAN+rVV10 by independent particles, moved to HSE06's gap, without excitons, local fields, phonons or spin–orbit coupling", "program": "dft", "known_error": "In our tests on 54 crystals with direct gaps over 1.2 eV, it missed the refractive index measured below the gap by 3% on average, while Abbe numbers were about a quarter too high, and absorption near the edge was often only half the measured."}, "notes": ["The onsets share the error of HSE06's gap. We have no test on such crystals, and in our tests on other compounds of early transition metals HSE06 was usually wider than the measured gap, mostly an edge of absorption, by 0.4 to 1.0 eV.", "The remaining notes are on the crystal's structure and ground state.", "The gap of a halide in r²SCAN+rVV10 is typically 25 to 35% too narrow, by our tests."], "caution": "Some of these results are doubtful; see the notes after them.", "values": {"refractive_index_at_long_wavelengths": 1.94, "electronic_permittivity": 3.76, "refractive_index_at_589_nm": 2.05, "refractive_index_at_589_nm_by_polarisation": {"across c": 2.01, "along c": 2.12}, "birefringence_at_long_wavelengths": 0.07, "birefringence_at_589_nm": 0.105, "abbe_number": 9.3, "onset_of_direct_absorption_at_1_per_μm_eV": 3.11, "onset_above_band_gap_eV": 0.16, "onset_of_direct_absorption_at_10_per_μm_eV": 3.34, "direct_absorption_at_589_nm_per_μm": 0, "efficiency_of_an_ideal_solar_cell_0.5_μm_thick_by_direct_absorption_percent": 3.6}, "structure": {"cell": {"a": 7.101, "c": 10.058}, "sites": [["Rb", "4d", 0, 0.5, 0.25], ["Ti", "2a", 0, 0, 0], ["Br", "4e", 0, 0, 0.2507], ["Cl", "8h", 0.2332, 0.2332, 0]], "relaxed_in": "r²SCAN+rVV10", "starting_structure": "a calculated one, made by putting other elements into a structure from the Materials Project or the Crystallography Open Database and relaxing it with the learned potential PET-OMat"}, "ground_state": {"method": "r²SCAN+rVV10", "program": "dft", "energy_above_hull_meV_per_atom": 3, "magnetic_order": "none"}, "notes_on_the_results": {"notes": ["Every transition is moved up by 0.96 eV, which makes the least direct gap 2.98 eV, as in HSE06. The band gap in HSE06 is 2.95 eV, and without phonons nothing is absorbed between the two.", "The transition across r²SCAN+rVV10's least direct gap, at Γ, is forbidden or nearly so: its Kane energy 2|p|²/m is under 0.01 eV. The first transition at that point whose mean Kane energy is 1 eV or more lies 0.38 eV higher.", "Some polarisation reaches 1 per μm at 3.07 eV, and at 3.23 eV all of them do, a spread of 0.15 eV. By axis, it is first reached at 3.07 eV across c and 3.23 eV along c.", "Up to 10 eV, the mean ε₂, smoothed by 0.1 eV, has peaks of 4.7 at 3.5 eV, 3.4 at 4.2 eV, 3.6 at 5.3 eV and 2.3 at 7.4 eV.", "Sunlight (AM1.5G) offers 2.1 mA/cm² above the band gap of 2.95 eV, of which a film 500 nm thick on a mirror, with no reflection at its front, absorbs 1.5. With only the radiative loss of a perfect absorber with that gap, a film's efficiency would be 3.6%.", "Spin–orbit coupling, which is left out, narrows the least direct gap by 0.12 eV, and may move the onsets by as much.", "The remaining notes are on the crystal's structure and ground state.", "The crystal's relaxation began in space group Fmmm with 9 atoms in the primitive cell, and ended within 0.03 Å of the higher symmetry of space group I4/mmm."]}, "run_times": {"this_property": ["HSE06 single point (9 atoms, 4×4×4 k-mesh): 12 s on 16 vCPUs (Intel Xeon).", "r²SCAN+rVV10 single point with independent-particle optics, 2 runs (9 atoms, 4×4×4 k-mesh): 19 s (1 k-point for the optics, 22 empty bands) and 2.3 min (51 empty bands, k·p interpolation between the k-points) on 4 vCPUs (AMD EPYC).", "Together these used 14 vCPU-minutes."]}}